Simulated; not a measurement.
{"reaction": "[Fe(H₂O)₆]²⁺ + Br⁻ ⇌ [FeBr(H₂O)₅]⁺ + H₂O", "what": "Binding of Br⁻, to give Fe(II) with 1 × bromide, at a net charge of +1", "ligand": {"name": "bromide", "as_a_neutral_molecule": "HBr", "SMILES_without_its_movable_protons,_and_with_its_donors_numbered": "[Br-:1]"}, "about": "An equilibrium in water at 25 °C and infinite dilution, of the sort that decides what wet etches, cleans and polishes dissolve and keep in solution. A complex here has one central atom, and is given in its lowest form found, with whatever number of bound waters that has. Ions and ligands are crossed to fill series, so many of these species would really precipitate, polymerise or react further, or form too slowly to be seen, and none of that is considered.", "series": ["Binding of Br⁻, to give M(II) with 1 × bromide, at a net charge of +1", "Binding of L, with a charge of −1, to give Fe(II) with 1 × L, at a net charge of +1", "Binding of Br⁻, to give Fe(II) with n × bromide, at a net charge of +2 − n"], "method": {"solvent": "There are two models of the water, both inside a continuum. The fuller one gives each solute 12 explicit outer waters, beyond any that are bound to its centre. The other has no outer waters. The continuum has no hydrogen bonds, and hydrates small or highly charged ions too weakly, so without outer waters a reaction that neutralises charge is often too favourable by many powers of ten.", "structures": "The learned potential OrbMol-v2, with a cheap continuum and corrections from DFT, searched the number of bound waters, the donors, the protons' places, the shape and the conformation. The lowest forms were then relaxed in B3LYP-D4 by PySCF, in C-PCM water with SMD's radii, with def2-SVP on H to F, def2-TZVP on heavier atoms (less the main groups' f functions), and diffuse functions on N, chalcogens and halogens. They were ranked by their free energy in ωB97M-V, the main method, less 8 kJ/mol for each bound water, which is our estimate of its gain from outer waters. The lowest was given outer waters, as were any close second and any likely form with one or two more bound waters, which may last only among outer ones. The lowest of those was then taken, by that method and the potential's vibrations, or by DFT's own where those were in doubt. It's used in every method. The model with no outer waters uses the form from which that cluster was begun, which needn't be its own lowest. Except under its clusters, a species is described below as it is with no outer waters.", "outer_waters": "The learned potential searched about 250 arrangements of the outer waters on that form, and B3LYP-D4 relaxed the whole of the likeliest cluster in which the solute keeps its protons and ligands. Its vibrations are from one-sided differences of DFT's forces, less the potential's estimate of their anharmonic error. A solute X has the chemical potential of X(H₂O)₁₂, less that of (H₂O)₁₂ at a twelfth of the liquid's concentration. One minimum so stands for the liquid's many arrangements. Bound waters may come off as it relaxes, which leaves more than 12 outer ones, and those further ones are subtracted at water's own chemical potential. The solute's conformation isn't searched again among the waters, so it may keep an inner hydrogen bond that they would really open. A free ligand, or an ion with only water's ligands, usually has the mean of two or three independent searches. Any CCSD(T) value with outer waters is ωB97M-V's, plus what CCSD(T) changes in the reaction without them, in which each proton is for this counted as H₃O⁺ less H₂O. There is none if a species has another form among the waters.", "free_energies": "All methods share the terms for nuclear motion: a rigid rotor with B3LYP-D4's unscaled harmonic vibrations, from differences of its forces, with Grimme's free-rotor entropy for modes under about 100 cm⁻¹. Small imaginary wavenumbers, which waters' nearly free turns often give, count as real. The terms include the spin's multiplicity and the symmetry number, which for a complex and its clusters is that of its donors on the nearest ideal polyhedron, halved if it's chiral and its ligand isn't. A linear complex has the whole molecule's, if that is larger. Other forms, conformers and orbital degeneracy aren't counted. Solutes are at 1 mol/L, and water is the pure liquid.", "energies": "Final energies are single points by PySCF, in the def2-TZVPD basis with density fitting, in SMD's continuum of water at 25 °C, with SMD18's radii for Br and I and at least 2 Å for each metal. Elements past Kr have def2's scalar-relativistic core potentials, and there is no other relativity, no spin–orbit coupling and no counterpoise correction. The second continuum is C-PCM, with 1.2 times the van der Waals radii (1.32 Å for H, and at least 2.4 Å for metals) and no surface tensions. The values in a vacuum are on the same structures. There most ions with two or more negative charges don't bind their last electrons, which only the basis holds in. Open shells are unrestricted. Several fillings of the centre's open shell were tried where its levels lie close.", "water": "With outer waters, a water molecule's chemical potential is the step from (H₂O)₁₂ to (H₂O)₁₃, by the means of about 16 searches of each. Without them, it's that of one molecule in the continuum, at 55.34 mol/L.", "properties": "Charges, spins and Wiberg's bond orders are of ωB97M-V's orbitals in SMD, in intrinsic atomic orbitals that are built on the free atoms' Hartree–Fock orbitals. The frontier levels are that calculation's too, where the lowest empty one is often a diffuse state, and the dipole is about the centre of mass.", "tests": "Of 464 species that were searched again with twice the starts, 13 came out over 14 kJ/mol lower with outer waters, which is 2.5 powers of ten in a constant, and 13 as much higher. The largest fall was 25 kJ/mol. Of 925 searches of outer waters on ions that had several, 1 ended over 25 kJ/mol above their middle one, or the lower of two. Such a stray is left out, but wouldn't be noticed in a complex with a ligand, which nearly always has only one. In 189 reactions with no outer waters, ωB97M-V/def2-QZVPPD was 2.9 kJ/mol from the main method on average (4.2% of their free energies' mean size). In 189 reactions with no outer waters, ωB97M-V by Psi4 was 0.9 kJ/mol from the main method on average (1.3% of their free energies' mean size).", "runs": "The runs below include those on rival forms, whose warnings needn't apply to the forms that are used."}, "results": [{"model": "with 12 outer waters", "equation": "[Fe(H₂O)₆]²⁺ + Br⁻ ⇌ [FeBr(H₂O)₅]⁺ + H₂O", "known_error": "Against 553 binding constants that were measured, or follow from measured constants, ωB97M-V's values with 12 outer waters were 2.5 powers of ten off on average (50% of their mean size), with a mean error of +1.8. The other methods' average misses were: PBE0-D3(BJ) 3.3, r²SCAN-D4 2.9, CCSD(T) 2.5 (on 131). Between like-charged cases that differ only in the ion or the ligand, the 2741 changes were off by 67% of their measured mean size, and 92% of the 1754 of a power of ten or more had the right sign. Within one oxidation state, the 2708 changes were off by 67% of their measured mean size, and 92% of the 1736 of a power of ten or more had the right sign. The check of ωB97M-V, whose marks were 2 powers of ten, 50% and 85%, was missed. For the 270 with a ligand that we class, like this one, as binding by one donor, the mean error was +0.3, with a standard deviation of 1.9. For the 137 with this case's charges, the mean error was +1.3, with a standard deviation of 2.0. For the 8 with this ion, the mean error was +4.6, with a standard deviation of 3.8. For the 9 with this ligand, the mean error was −0.7, with a standard deviation of 1.3.", "scatter": "Independent searches of one solute's outer waters scatter by about 6 kJ/mol, which here is a standard deviation of about 1.3 in the value.", "log₁₀ K of binding": {"ωB97M-V": 0.3, "PBE0-D3(BJ)": 1.1, "r²SCAN-D4": 0.4}, "agreement": "The 3 methods agree in sign, and span 0.8. They share the structures and the model of the water, whose errors aren't in that spread."}, {"model": "with no outer waters", "equation": "[Fe(H₂O)₆]²⁺ + Br⁻ ⇌ [FeBr(H₂O)₅]⁺ + H₂O", "known_error": "Against 553 binding constants that were measured, or follow from measured constants, ωB97M-V's values with no outer waters were 9.3 powers of ten off on average (185% of their mean size), with a mean error of +9.3. The other methods' average misses were: PBE0-D3(BJ) 10.0, r²SCAN-D4 10.1, LC-ωPBE-D3(BJ) 10.4, CCSD(T) 9.1 (on 188). Between like-charged cases that differ only in the ion or the ligand, the 2741 changes were off by 121% of their measured mean size, and 93% of the 1754 of a power of ten or more had the right sign. Within one oxidation state, the 2708 changes were off by 120% of their measured mean size, and 93% of the 1736 of a power of ten or more had the right sign. The check of ωB97M-V, whose marks were 2 powers of ten, 50% and 85%, was missed. For the 270 with a ligand that we class, like this one, as binding by one donor, the mean error was +6.9, with a standard deviation of 5.1. For the 137 with this case's charges, the mean error was +7.7, with a standard deviation of 4.2. For the 8 with this ion, the mean error was +8.9, with a standard deviation of 8.7. For the 9 with this ligand, the mean error was +8.0, with a standard deviation of 1.6.", "log₁₀ K of binding": {"ωB97M-V": 6.1, "PBE0-D3(BJ)": 6.7, "r²SCAN-D4": 6.9, "LC-ωPBE-D3(BJ)": 6.8}, "agreement": "The 4 methods agree in sign, and span 0.8, or 13% of ωB97M-V's value. They share the structures and the model of the water, whose errors aren't in that spread.", "in_another_continuum": {"ωB97M-V in C-PCM": 5.0}}], "free_energy's_parts_kJ_per_mol": {"ωB97M-V energy in a vacuum": -810.3, "ωB97M-V SMD solvation": 783.6, "B3LYP-D4 nuclear motion, with spin and symmetry": -8.0, "total with no outer waters": -34.8, "ωB97M-V change to the model with outer waters": 32.9, "total with 12 outer waters": -1.9}, "species": [{"species": "[Fe(H₂O)₆]²⁺", "spin": "quintet", "spins_tried": ["quintet"], "ωB97M-V_⟨S²⟩": 6.005, "coordination_number": 6, "shape": "octahedral", "bonds_to_the_centre": [{"donor": "H₂O", "B3LYP-D4_lengths_Å": [2.141, 2.148, 2.154, 2.154, 2.155, 2.157], "ωB97M-V_bond_orders": [0.17, 0.17, 0.16, 0.16, 0.16, 0.16]}], "ωB97M-V_charges_e": {"Fe": 1.45, "H₂O, on average": 0.09}, "ωB97M-V_spin_on_the_centre": 3.8, "most_positive_proton": {"on": "O", "ωB97M-V_charge_e": 0.437, "B3LYP-D4_bond_length_Å": 0.971}, "ωB97M-V_levels_eV": {"highest filled": -8.986, "lowest empty": 0.289}, "ωB97M-V_dipole_D": 6.34, "ωB97M-V_SMD_solvation_energy_kJ_per_mol": -913.9, "B3LYP-D4_zero_point_energy_kJ_per_mol": 380.4, "symmetry_number": 24, "searched": {"relaxations by the learned potential": 264, "constitutions ranked by DFT": 10, "forms that DFT began to relax": 6}, "other_forms": [{"form": "[Fe(H₂O)₅]²⁺", "spin": "quintet", "shape": "trigonal bipyramidal", "donors": {"H₂O": 5}, "free_energy_above_it_with_no_outer_waters_kJ_per_mol": {"ωB97M-V": 20.1, "PBE0-D3(BJ)": 16.0, "r²SCAN-D4": 21.0, "LC-ωPBE-D3(BJ)": 14.2}}], "its_clusters_with_outer_waters": [{"hydrogen_bonds_given_to_the_outer_waters": 12, "hydrogen_bonds_taken_from_them": 2, "ωB97M-V_charge_on_them_e": 0.67, "B3LYP-D4_bonds_to_the_centre_Å": {"H₂O": [2.131, 2.146, 2.166, 2.175, 2.197, 2.209]}, "ωB97M-V_chemical_potential_less_that_with_no_outer_waters_kJ_per_mol": -25.3}, {"hydrogen_bonds_given_to_the_outer_waters": 11, "hydrogen_bonds_taken_from_them": 3, "ωB97M-V_charge_on_them_e": 0.6, "B3LYP-D4_bonds_to_the_centre_Å": {"H₂O": [2.154, 2.155, 2.157, 2.172, 2.178, 2.193]}, "ωB97M-V_chemical_potential_less_that_with_no_outer_waters_kJ_per_mol": -16.6}, {"hydrogen_bonds_given_to_the_outer_waters": 12, "hydrogen_bonds_taken_from_them": 3, "ωB97M-V_charge_on_them_e": 0.61, "B3LYP-D4_bonds_to_the_centre_Å": {"H₂O": [2.089, 2.152, 2.157, 2.18, 2.237, 2.241]}, "ωB97M-V_chemical_potential_less_that_with_no_outer_waters_kJ_per_mol": -15.1}]}, {"species": "Br⁻", "spin": "singlet", "ωB97M-V_most_negative_donor's_charge_e": -1.0, "ωB97M-V_levels_eV": {"highest filled": -8.432, "lowest empty": 1.622}, "ωB97M-V_dipole_D": 0.0, "ωB97M-V_SMD_solvation_energy_kJ_per_mol": -253.0, "B3LYP-D4_zero_point_energy_kJ_per_mol": 0.0, "symmetry_number": 1, "its_clusters_with_outer_waters": [{"hydrogen_bonds_given_to_the_outer_waters": 0, "hydrogen_bonds_taken_from_them": 4, "ωB97M-V_charge_on_them_e": -0.25, "ωB97M-V_chemical_potential_less_that_with_no_outer_waters_kJ_per_mol": -22.8}, {"hydrogen_bonds_given_to_the_outer_waters": 0, "hydrogen_bonds_taken_from_them": 5, "ωB97M-V_charge_on_them_e": -0.27, "ωB97M-V_chemical_potential_less_that_with_no_outer_waters_kJ_per_mol": -19.4}, {"hydrogen_bonds_given_to_the_outer_waters": 0, "hydrogen_bonds_taken_from_them": 4, "ωB97M-V_charge_on_them_e": -0.24, "ωB97M-V_chemical_potential_less_that_with_no_outer_waters_kJ_per_mol": -23.0}]}, {"species": "[FeBr(H₂O)₅]⁺", "spin": "quintet", "spins_tried": ["quintet"], "ωB97M-V_⟨S²⟩": 6.006, "coordination_number": 6, "shape": "octahedral", "opposite_each_other": ["Br and H₂O", "H₂O and H₂O", "H₂O and H₂O"], "bonds_to_the_centre": [{"donor": "Br", "B3LYP-D4_lengths_Å": [2.53], "ωB97M-V_bond_orders": [0.34]}, {"donor": "H₂O", "B3LYP-D4_lengths_Å": [2.181, 2.184, 2.185, 2.192, 2.222], "ωB97M-V_bond_orders": [0.15, 0.15, 0.15, 0.14, 0.13]}], "ωB97M-V_charges_e": {"Fe": 1.38, "Br": -0.78, "H₂O, on average": 0.08}, "ωB97M-V_spin_on_the_centre": 3.78, "most_positive_proton": {"on": "O", "ωB97M-V_charge_e": 0.432, "B3LYP-D4_bond_length_Å": 0.971}, "ωB97M-V_levels_eV": {"highest filled": -8.798, "lowest empty": 0.405}, "ωB97M-V_dipole_D": 10.98, "ωB97M-V_SMD_solvation_energy_kJ_per_mol": -352.6, "B3LYP-D4_zero_point_energy_kJ_per_mol": 318.6, "symmetry_number": 4, "searched": {"relaxations by the learned potential": 132, "constitutions ranked by DFT": 5, "forms that DFT began to relax": 6}, "other_forms": [{"form": "[FeBr(H₂O)₄]⁺", "spin": "quintet", "shape": "trigonal bipyramidal", "donors": {"Br": 1, "H₂O": 4}, "free_energy_above_it_with_no_outer_waters_kJ_per_mol": {"ωB97M-V": 10.5, "PBE0-D3(BJ)": 6.3, "r²SCAN-D4": 8.2, "LC-ωPBE-D3(BJ)": 5.1}}], "B3LYP-D4_harmonic_wavenumbers_cm⁻¹": "66i 28 48 65 81 88 96 100 114 118 123 128 138 148 171 230 249 287 290 313 375 381 387 396 406 504 516 524 536 543 1569 1579 1580 1582 1584 3750 3754 3755 3756 3758 3825 3828 3830 3830 3832", "B3LYP-D4_atoms_Å": "Fe 0.000 0.000 0.000; Br -0.184 1.912 -1.648; O -1.659 -1.099 -0.987; O 1.588 0.819 1.251; O 0.007 -1.759 1.309; O -1.415 0.752 1.484; O 1.507 -1.147 -1.090; H 1.193 -1.564 -1.908; H -1.971 -0.656 -1.793; H 1.489 1.747 1.515; H -0.180 -1.574 2.243; H -1.272 1.667 1.775; H 2.311 -0.664 -1.343; H 2.488 0.750 0.893; H 0.840 -2.258 1.306; H -1.424 -1.998 -1.270; H -2.350 0.707 1.228", "its_clusters_with_outer_waters": [{"hydrogen_bonds_given_to_the_outer_waters": 9, "hydrogen_bonds_taken_from_them": 7, "ωB97M-V_charge_on_them_e": 0.35, "B3LYP-D4_bonds_to_the_centre_Å": {"Br": [2.744], "H₂O": [2.124, 2.127, 2.144, 2.172, 2.272]}, "ωB97M-V_chemical_potential_less_that_with_no_outer_waters_kJ_per_mol": -16.9}], "the_first_cluster's_B3LYP-D4_atoms_Å": "Fe 0.000 0.000 0.000; Br -0.050 2.136 -1.722; O -1.692 -0.890 -1.031; O 1.638 0.813 1.120; O -0.092 -1.763 1.429; O -1.309 0.948 1.382; O 1.371 -1.104 -1.188; H 1.038 -1.482 -2.044; H -1.683 -0.764 -2.011; H 2.267 0.163 1.525; H -0.154 -1.506 2.362; H -1.110 1.914 1.470; H 2.232 -0.640 -1.391; H 2.194 1.472 0.649; H 0.731 -2.302 1.348; H -1.785 -1.863 -0.843; H -2.253 0.886 1.106; O -3.702 0.539 0.112; H -3.134 -0.117 -0.362; H -4.483 0.056 0.423; O -0.669 3.594 1.290; H -0.366 3.512 0.365; H 0.129 3.819 1.793; O -3.903 0.891 -4.135; H -4.661 0.311 -3.966; H -3.838 1.472 -3.334; O 0.395 -2.212 -3.455; H -0.334 -1.597 -3.703; H 0.985 -2.255 -4.223; O 3.719 0.101 -1.602; H 3.962 0.184 -2.537; H 3.598 1.024 -1.282; O -0.092 -4.537 -2.030; H 0.771 -4.820 -1.693; H 0.098 -3.742 -2.582; O 3.032 2.550 -0.532; H 2.262 2.855 -1.049; H 3.554 3.341 -0.329; O -3.491 2.442 -1.898; H -2.516 2.497 -1.883; H -3.695 1.827 -1.157; O -1.479 -0.248 -3.684; H -2.381 0.082 -3.938; H -0.974 0.556 -3.458; O -1.773 -3.424 -0.159; H -1.227 -3.070 0.570; H -1.138 -3.887 -0.759; O 3.326 -1.016 2.222; H 4.253 -0.829 2.011; H 3.095 -1.811 1.690; O 2.217 -2.964 0.640; H 2.360 -3.889 0.391; H 2.007 -2.468 -0.186"}], "run_times": ["a search by a learned potential (OrbMol-v2, with a cheap continuum), with single points by B3LYP-D4 in C-PCM water in PySCF, 2 runs (3 to 22 atoms): 18 to 228 s each on 8 vCPUs (AMD EPYC).", "relaxation of the likeliest forms by B3LYP-D4 in C-PCM water, in PySCF, 3 runs (19 to 22 atoms): 346 to 2,690 s each on 8 vCPUs (AMD EPYC, Intel Xeon).", "a search by a learned potential (OrbMol-v2, with a cheap continuum), with single points and forces by B3LYP-D4 in C-PCM water in PySCF, 2 runs (20 to 22 atoms): 222 to 323 s each on 8 vCPUs (AMD EPYC, Intel Xeon).", "relaxation of the likeliest forms by B3LYP-D4 in C-PCM water, in PySCF (3 atoms): 17 s on 4 vCPUs (AMD EPYC).", "vibrations by B3LYP-D4 in C-PCM water, in PySCF (3 atoms): 5 s on 4 vCPUs (AMD EPYC).", "def2-TZVPD single points in PySCF, in four functionals in SMD water, and in ωB97M-V also in C-PCM and a vacuum, 11 runs (1 to 19 atoms): 11 to 752 s each on 4 vCPUs (AMD EPYC, Intel Xeon).", "vibrations by B3LYP-D4 in C-PCM water, in PySCF, 5 runs (14 to 19 atoms): 232 to 499 s each on 16 vCPUs (AMD EPYC, Intel Xeon).", "a search of outer waters by a learned potential (OrbMol-v2, with a cheap continuum), 7 runs (37 to 55 atoms): 426 to 1,347 s each on 32 vCPUs (AMD EPYC, Intel Xeon).", "relaxation with outer waters by B3LYP-D4 in C-PCM water, in PySCF, 7 runs (37 to 55 atoms): 309 to 2,610 s each on 16 vCPUs (AMD EPYC, Intel Xeon).", "vibrations with outer waters by B3LYP-D4 in C-PCM water, in PySCF, 15 runs (37 to 55 atoms): 790 to 4,635 s each on 32 vCPUs (AMD EPYC, Intel Xeon).", "def2-TZVPD single points in PySCF, in three functionals in SMD water, 4 runs (53 to 55 atoms): 1,197 to 1,805 s each on 16 vCPUs (AMD EPYC, Intel Xeon).", "single point by B3LYP-D4 in C-PCM water, in PySCF (1 atoms): 13 s on 4 vCPUs (AMD EPYC).", "def2-TZVPD single points in PySCF, in three functionals in SMD water, 3 runs (37 atoms): 606 to 923 s each on 8 vCPUs (AMD EPYC)."]}